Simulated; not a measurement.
{"material": "amorphous SiO₂/largely crystalline HfO₂ with an oxide layer of 50% Ce and 50% Li", "family": "dipole layers between amorphous silica and largely crystalline hafnia", "design": {"dopant": "Li", "codopant": "Ce", "share": 50}, "added_cations_1e14_per_cm2": {"Ce": 3.63, "Li": 3.63}, "method": "Learned potentials made this structure. NEP89 quenched the two films, and PET-MAD relaxed them, and then, with every mass set to 25 u, melted the middle of the stack at 5000 K, held it at 3200 K for 4.5 ps, cooled it to 1400 K in 9 ps and then to 100 K, and relaxed it. r²SCAN at 500 eV (PAW, Γ point, dipole correction) then relaxed it for up to 12 steps, towards 0.12 eV/Å. Atoms tagged 0 stayed where the potentials put them, and those tagged 2 moved as one body. The undoped stacks' and crystalline oxides' values were calculated beforehand in the DFT code, with the same PAW files. A threshold shift is the vacuum step of a blank, which is the same stack with a layer of HfO₂, less this stack's.", "check_against_measurements": "This method missed its check: for six elements, differences between mean shifts were 0.32 V off, where 0.25 was allowed and predicting no change gives 0.44. That supports a large change's direction, and not its size. The other quantities are unchecked. No measured shift was compared for Ce. No measured shift was compared for Li.", "limits": "There is no silicon channel, gate metal or fixed charge, and the layer was put at the interface by hand. The potentials have no explicit long-range electrostatics. PET-MAD's energies favour large dipoles more than r²SCAN's do, so it probably exaggerates differences between layers. The slab's free faces can set its gap. The melt's height is fixed by an assumed volume for each oxide, which the added thickness mostly repeats.", "note": "This is one small glass. Its step scatters from glass to glass by 0.6 to 1.2 V, depending on the layer, so only the mean of many is a prediction. A state's shares are as the DFT code divides it among the atoms, and another division would give other shares.", "zero_of_the_shifts": "The blank only adds HfO₂ to HfO₂, which should shift nothing, yet its vacuum step lies 0.26 ± 0.05 V from that of the stack with no layer, for an unknown cause. So the zero of these shifts is unsure by about that much, and those from the blank were mostly more negative than the measured ones.", "threshold_shift_of_all_cells_V": {"mean": -0.729, "standard_error": 0.064, "cells": 121, "mean_from_the_stack_with_no_layer": -0.467}, "r2SCAN": {"vacuum_step_hafnia_less_silica_eV": -0.026, "slab_gap_eV": 1.298, "highest_filled_state_shares": {"O": 0.95, "Si": 0.0, "Hf": 0.04, "Li": 0.0, "Ce": 0.0}, "lowest_empty_state_shares": {"O": 0.03, "Si": 0.0, "Hf": 0.0, "Li": 0.0, "Ce": 0.97}, "threshold_shift_V": -1.6, "largest_force_left_eV_per_angstrom": 0.082, "dopants": {"Ce": {"effective_coordination_number": 4.01, "oxygen_bond_angstrom": 2.174, "share_of_its_oxygens_on_Si": 0.53, "share_of_its_oxygens_on_Hf": 0.59}, "Li": {"effective_coordination_number": 2.78, "oxygen_bond_angstrom": 1.937, "share_of_its_oxygens_on_Si": 0.55, "share_of_its_oxygens_on_Hf": 0.45}}, "Si_O_Si_bridges": 42, "oxygens_on_one_Si": 12, "O_O_bonds": 0}, "structure_from_the_learned_potentials": {"cell_angstrom": [10.5, 10.5, 29.0], "elements": "O Si O O O O O O O O O O O Si Si Si O O Si Si O O O O Si Si O Si Si O Si O Si O O O O Si O Si Si O O O Si O O O O O Si O O O O O O O Si O Si O Si O O Si Si Si Si O O O O Hf O O O Hf O O O Hf O O Hf O O Hf Hf O O Hf O O O O Hf O O O O Hf Hf O Hf O Hf Hf O Hf O O O Hf O O Hf O O Hf O O O Hf Hf O Hf O O O O Hf Hf O O Hf O O O O O Hf O O O Li Ce O O O Li Li Ce Ce O O O O Ce O O Li", "tags": "100110001110111100110010000011100110110001111101011010011110000111001100121121222111221122211111122121222221211212221121221121112212211221112221111111111111111111", "positions_angstrom": [[8.944, 1.925, 17.945], [8.002, 7.991, 6.286], [7.133, 3.147, 7.657], [7.82, 6.664, 9.758], [0.697, 4.347, 9.89], [8.863, 3.274, 5.75], [6.727, 7.056, 5.9], [1.797, 2.548, 8.736], [0.086, 1.949, 13.298], [4.06, 5.392, 12.681], [8.666, 6.409, 14.731], [3.029, 1.208, 6.822], [2.774, 7.825, 13.054], [6.165, 9.796, 12.006], [9.088, 1.4, 12.976], [2.646, 6.259, 12.67], [7.755, 9.486, 5.625], [6.931, 1.698, 5.4], [4.674, 4.504, 11.437], [3.344, 9.259, 12.522], [6.109, 5.636, 8.033], [7.339, 0.576, 7.761], [0.198, 1.735, 10.633], [2.779, 5.827, 8.638], [5.842, 5.8, 6.445], [6.678, 1.872, 8.528], [9.803, 2.257, 8.205], [6.895, 0.259, 6.202], [4.57, 9.049, 9.768], [2.004, 6.176, 11.181], [0.456, 2.438, 14.851], [10.271, 7.116, 8.417], [10.006, 3.238, 6.887], [5.115, 1.126, 14.841], [5.484, 3.186, 11.885], [5.298, 10.439, 6.204], [5.783, 5.351, 10.64], [6.758, 2.233, 11.657], [10.113, 4.796, 7.332], [2.876, 5.554, 7.038], [8.895, 7.682, 9.076], [7.112, 2.039, 10.065], [8.153, 2.643, 12.397], [5.812, 9.859, 10.42], [8.986, 9.08, 11.798], [7.157, 2.373, 16.194], [8.03, 8.326, 7.871], [3.39, 4.11, 10.518], [1.516, 6.285, 6.453], [4.958, 9.235, 12.914], [5.647, 2.499, 15.46], [4.183, 9.732, 8.37], [6.42, 0.832, 12.355], [0.881, 2.665, 6.237], [4.234, 6.1, 6.315], [9.239, 8.834, 10.176], [7.232, 9.726, 16.444], [3.361, 9.13, 10.855], [2.167, 5.082, 9.987], [3.01, 3.944, 6.845], [10.464, 6.344, 6.994], [6.355, 4.455, 5.63], [4.367, 0.51, 7.408], [2.038, 2.754, 14.924], [2.544, 10.466, 13.164], [6.235, 6.349, 9.472], [2.219, 2.569, 7.156], [7.271, 3.165, 6.044], [0.401, 2.753, 9.48], [5.177, 7.575, 9.502], [9.401, 7.14, 5.987], [5.075, 1.674, 8.31], [7.436, 8.815, 12.208], [9.163, 10.027, 23.172], [5.64, 4.486, 17.972], [0.451, 9.838, 19.736], [5.663, 8.563, 21.778], [0.417, 8.458, 18.202], [2.163, 0.786, 21.592], [2.164, 3.311, 21.78], [7.414, 0.82, 23.547], [7.539, 8.483, 18.032], [5.666, 1.884, 18.234], [3.876, 6.67, 16.18], [7.412, 7.445, 22.068], [3.911, 6.071, 23.539], [2.01, 7.15, 17.968], [7.3, 3.196, 18.419], [2.163, 10.028, 23.173], [3.914, 8.879, 23.599], [9.161, 0.78, 21.589], [5.658, 0.494, 19.604], [7.491, 1.892, 20.026], [2.59, 4.536, 17.607], [3.862, 4.628, 19.831], [7.403, 7.181, 19.892], [9.15, 5.785, 19.405], [3.913, 0.821, 23.543], [2.163, 8.561, 21.781], [8.472, 0.756, 14.295], [5.664, 6.037, 21.587], [2.106, 5.724, 19.411], [3.913, 2.196, 22.072], [9.163, 3.306, 21.783], [5.663, 4.78, 23.168], [7.41, 3.63, 23.598], [3.912, 7.447, 22.07], [3.966, 3.175, 18.416], [7.412, 8.879, 23.595], [3.737, 8.247, 17.75], [3.862, 1.818, 20.021], [0.414, 3.628, 23.598], [8.465, 4.685, 17.505], [5.664, 10.029, 23.172], [9.165, 8.558, 21.78], [0.41, 6.069, 23.548], [9.307, 0.641, 19.503], [3.907, 7.155, 19.787], [9.166, 6.03, 21.587], [2.179, 0.494, 19.415], [2.157, 6.035, 21.589], [3.914, 3.63, 23.598], [0.346, 4.693, 19.279], [8.651, 0.692, 16.291], [0.412, 7.441, 22.073], [4.069, 9.525, 16.17], [5.646, 5.954, 19.448], [9.376, 9.888, 17.784], [0.414, 8.877, 23.6], [7.412, 6.072, 23.54], [1.774, 5.685, 13.905], [2.163, 4.779, 23.171], [7.412, 2.193, 22.073], [0.362, 7.166, 19.93], [5.745, 7.527, 17.94], [0.413, 2.193, 22.072], [5.663, 3.313, 21.778], [9.921, 3.639, 15.166], [7.353, 9.905, 19.418], [5.856, 3.954, 14.73], [5.666, 0.787, 21.591], [9.163, 4.778, 23.172], [0.411, 0.818, 23.544], [2.431, 1.787, 17.887], [4.11, 9.835, 19.172], [0.604, 3.041, 18.372], [3.418, 4.891, 15.583], [0.404, 8.378, 16.017], [4.279, 2.85, 16.34], [9.163, 7.264, 17.939], [5.728, 9.879, 15.264], [1.378, 1.147, 12.104], [2.915, 0.714, 15.808], [8.018, 4.615, 15.437], [9.156, 0.203, 11.847], [0.21, 1.139, 15.816], [0.461, 1.84, 19.894], [7.438, 4.639, 19.828], [0.098, 7.26, 14.484], [2.048, 9.705, 17.752], [10.033, 8.304, 12.675], [9.422, 0.58, 9.943]]}, "structure_after_r2SCAN": {"cell_angstrom": [10.5, 10.5, 29.0], "elements": "O Si O O O O O O O O O O O Si Si Si O O Si Si O O O O Si Si O Si Si O Si O Si O O O O Si O Si Si O O O Si O O O O O Si O O O O O O O Si O Si O Si O O Si Si Si Si O O O O Hf O O O Hf O O O Hf O O Hf O O Hf Hf O O Hf O O O O Hf O O O O Hf Hf O Hf O Hf Hf O Hf O O O Hf O O Hf O O Hf O O O Hf Hf O Hf O O O O Hf Hf O O Hf O O O O O Hf O O O Li Ce O O O Li Li Ce Ce O O O O Ce O O Li", "tags": "100110001110111100110010000011100110110001111101011010011110000111001100121121222111221122211111122121222221211212221121221121112212211221112221111111111111111111", "positions_angstrom": [[8.922, 1.748, 17.965], [8.002, 7.991, 6.286], [7.133, 3.147, 7.657], [7.822, 6.66, 9.753], [0.701, 4.339, 9.888], [8.863, 3.274, 5.75], [6.727, 7.056, 5.9], [1.797, 2.548, 8.736], [0.056, 1.849, 13.332], [4.093, 5.366, 12.65], [8.7, 6.257, 14.759], [3.029, 1.208, 6.822], [2.764, 7.762, 13.061], [6.153, 9.738, 11.994], [9.052, 1.319, 13.016], [2.666, 6.196, 12.675], [7.755, 9.486, 5.625], [6.931, 1.698, 5.4], [4.691, 4.47, 11.412], [3.328, 9.193, 12.502], [6.109, 5.636, 8.033], [7.339, 0.576, 7.761], [0.204, 1.726, 10.637], [2.779, 5.827, 8.638], [5.842, 5.8, 6.445], [6.678, 1.872, 8.528], [9.803, 2.257, 8.205], [6.895, 0.259, 6.202], [4.563, 9.02, 9.758], [2.018, 6.141, 11.185], [0.424, 2.305, 14.894], [10.271, 7.116, 8.417], [10.006, 3.238, 6.887], [5.099, 0.99, 14.84], [5.481, 3.148, 11.882], [5.298, 10.439, 6.204], [5.812, 5.309, 10.623], [6.748, 2.183, 11.665], [10.113, 4.796, 7.332], [2.876, 5.554, 7.038], [8.895, 7.682, 9.076], [7.109, 2.021, 10.068], [8.136, 2.572, 12.428], [5.815, 9.812, 10.407], [8.98, 9.028, 11.809], [7.123, 2.235, 16.207], [8.03, 8.326, 7.871], [3.407, 4.083, 10.488], [1.516, 6.285, 6.453], [4.942, 9.156, 12.878], [5.615, 2.36, 15.479], [4.183, 9.732, 8.37], [6.392, 0.777, 12.342], [0.881, 2.665, 6.237], [4.234, 6.1, 6.315], [9.236, 8.827, 10.177], [7.213, 9.56, 16.463], [3.345, 9.076, 10.834], [2.179, 5.061, 9.984], [3.01, 3.944, 6.845], [10.464, 6.344, 6.994], [6.355, 4.455, 5.63], [4.367, 0.51, 7.408], [2.006, 2.627, 14.959], [2.53, 10.402, 13.135], [6.238, 6.337, 9.474], [2.219, 2.569, 7.156], [7.271, 3.165, 6.044], [0.399, 2.745, 9.482], [5.159, 7.541, 9.488], [9.401, 7.14, 5.987], [5.075, 1.674, 8.31], [7.427, 8.762, 12.204], [9.147, 9.775, 23.196], [5.624, 4.298, 17.999], [0.424, 9.62, 19.772], [5.646, 8.311, 21.803], [0.399, 8.265, 18.237], [2.147, 0.534, 21.616], [2.147, 3.059, 21.805], [7.397, 0.568, 23.572], [7.522, 8.287, 18.055], [5.644, 1.692, 18.25], [3.846, 6.544, 16.134], [7.396, 7.192, 22.093], [3.895, 5.819, 23.564], [1.993, 6.964, 17.975], [7.277, 2.997, 18.456], [2.147, 9.776, 23.198], [3.898, 8.627, 23.624], [9.145, 0.528, 21.614], [5.636, 0.296, 19.628], [7.469, 1.673, 20.04], [2.603, 4.378, 17.619], [3.839, 4.418, 19.864], [7.389, 6.971, 19.896], [9.141, 5.586, 19.431], [3.897, 0.569, 23.568], [2.147, 8.309, 21.806], [8.43, 0.652, 14.318], [5.647, 5.785, 21.611], [2.085, 5.529, 19.432], [3.896, 1.944, 22.097], [9.146, 3.054, 21.808], [5.647, 4.528, 23.193], [7.394, 3.378, 23.623], [3.895, 7.195, 22.095], [3.952, 2.983, 18.459], [7.396, 8.626, 23.62], [3.716, 8.057, 17.771], [3.843, 1.599, 20.036], [0.398, 3.376, 23.623], [8.439, 4.51, 17.529], [5.648, 9.777, 23.196], [9.148, 8.306, 21.805], [0.394, 5.817, 23.573], [9.283, 0.432, 19.531], [3.885, 6.945, 19.782], [9.15, 5.778, 21.612], [2.147, 0.296, 19.443], [2.141, 5.783, 21.614], [3.897, 3.378, 23.623], [0.33, 4.489, 19.267], [8.627, 0.526, 16.325], [0.396, 7.189, 22.098], [4.047, 9.395, 16.203], [5.633, 5.755, 19.473], [9.362, 9.708, 17.8], [0.397, 8.625, 23.624], [7.396, 5.82, 23.564], [1.801, 5.576, 13.886], [2.146, 4.527, 23.196], [7.396, 1.941, 22.098], [0.357, 6.944, 19.944], [5.728, 7.334, 17.95], [0.397, 1.94, 22.097], [5.646, 3.061, 21.802], [9.902, 3.51, 15.215], [7.327, 9.701, 19.43], [5.798, 3.825, 14.768], [5.649, 0.535, 21.616], [9.147, 4.526, 23.197], [0.394, 0.566, 23.568], [2.409, 1.613, 17.908], [4.107, 9.634, 19.166], [0.508, 2.821, 18.391], [3.384, 4.723, 15.621], [0.372, 8.224, 16.026], [4.248, 2.669, 16.369], [9.15, 7.08, 17.961], [5.699, 9.753, 15.312], [1.352, 1.095, 12.13], [2.908, 0.592, 15.867], [7.974, 4.475, 15.484], [9.149, 0.151, 11.861], [0.183, 0.995, 15.839], [0.442, 1.621, 19.902], [7.434, 4.428, 19.854], [0.1, 7.139, 14.469], [2.022, 9.52, 17.778], [10.02, 8.216, 12.662], [9.469, 0.522, 9.98]]}, "run_times": ["melt and quench of 2 cells with the learned potential PET-MAD, 64 runs (162 atoms): 2,129 to 5,358 s each on 4 vCPUs (AMD EPYC, Intel Xeon).", "r²SCAN relaxation, 128 runs (162 atoms): 332 to 5,263 s each on 16 vCPUs (AMD EPYC, Intel Xeon).", "HSE06 single point, 4 runs (162 atoms): 456 to 1,578 s each on 16 vCPUs (AMD EPYC, Intel Xeon)."]}